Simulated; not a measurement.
{"formula": "Pu2Cl5", "space_group": "C2/c", "property": "phonon spectrum", "method": {"name": "harmonic phonons by finite displacements in r²SCAN+rVV10", "program": "The DFT code for the forces and phonopy 4.13 for the interpolation, with our own scripts for the force constants and sums", "known_error": "Our tests against measurement had no spectrum whose electrons changed their state."}, "notes": ["Wavevectors q are in the reciprocal axes of the conventional cell.", "The vibrations are calculated without spin–orbit coupling, which can shift them with such heavy atoms.", "We haven't tested the vibrations of any compound of Np, Pu, Am or Cm against measurement.", "The remaining notes are on the crystal's structure and ground state.", "A partly filled 5f shell has several states in r²SCAN, and a calculation can end in one that is up to 0.1 eV per atom above the lowest, with another gap and another ranking of the magnetic orders. In our tests, r²SCAN put plutonium's dihalides, Pu₂Cl₅ and Pu₂Br₅ 50 to 150 meV per atom below mixtures of the metal and the trihalide. That is doubtful, since a study of the phase diagram of Pu and PuCl₃ found no lower chloride (Los Alamos report LADC-5728).", "r²SCAN puts the filled 5f levels of plutonium too high and the empty ones too low, so the real gap may be much wider than r²SCAN's, as it was by 1.5 to 2 eV in our tests of three dioxides.", "r²SCAN+rVV10 can choose the wrong magnetic order, or give one to a crystal that really has none."], "caution": "Some of these results are doubtful; see the notes after them.", "values": {"has_imaginary_modes": null, "highest_frequency_cm-1": null, "mean_frequency_cm-1": null, "zero_point_energy_meV_per_atom": null, "vibrational_entropy_J_per_K_mol_atoms": null, "isochoric_heat_capacity_J_per_K_mol_atoms": null}, "structure": {"cell": {"a": 15.157, "b": 6.415, "c": 7.323, "beta": 97.52}, "sites": [["Pu", "8f", 0.1143, 0.2255, 0.0805], ["Cl", "4e", 0, 0.9252, 0.25], ["Cl", "8f", 0.0851, 0.3742, 0.4304], ["Cl", "8f", 0.2186, 0.0793, 0.8117]], "relaxed_in": "r²SCAN+rVV10", "starting_structure": "a calculated one from the Open Quantum Materials Database"}, "ground_state": {"method": "r²SCAN+rVV10", "program": "dft", "energy_above_hull_meV_per_atom": 0, "magnetic_order": "ferromagnetic"}, "notes_on_the_results": {"notes": ["The spectrum isn't settled, since shifts of the atoms by about 0.003 Å changed the energy or the moments by more than harmonic forces allow.", "So the following numbers, which the forces give all the same, don't count as values. They may be far off, and show neither that the crystal is stable nor that it would distort. They were found by frozen waves at 6 distinct wavevectors, interpolated by phonopy from a superlattice that is at least 12 Å across. The lowest mode is 205i cm⁻¹ at Γ.", "At Γ the optical modes are at 205i, 202i, 197i, 132i, 53, 57, 70, 72, 73, 77, 91, 92, 93, 104, 110, 126, 128, 128, 130, 144, 154, 166, 168, 181, 183, 186, 192, 193, 200, 200, 212, 224, 231, 233, 235, 236, 263, 317 and 365 cm⁻¹. No mode elsewhere is higher.", "On the zone's boundary, where a wave doubles the cell, the lowest mode at each point is 189i cm⁻¹ at q = (1, 0, 0), 136i cm⁻¹ at q = (1/2, 1/2, 0), 27 cm⁻¹ at q = (1/2, 1/2, 1/2), 39 cm⁻¹ at q = (0, 0, 1/2) and 40 cm⁻¹ at q = (1, 0, 1/2).", "With every imaginary mode, which is 7.8% of all, taken as a real one of the same size, the sums over the zone give a mean frequency of 140 cm⁻¹, a zero-point energy of 26.0 meV per atom, and at 298 K an entropy of 39.8 and a heat capacity of 23.8 J/(K·mol of atoms).", "The remaining notes are on the crystal's structure and ground state.", "The ground state's moments on plutonium are the spins alone, without the orbital moments that spin–orbit coupling brings. The real moments on plutonium, and their order, may be quite different, or they may vanish."]}, "run_times": {"this_property": ["r²SCAN+rVV10 single point, 65 runs (spin-polarised): from 13 min (14 atoms, 128 k-points) to 84 min (28 atoms, 64 k-points) on 16 vCPUs, summing to 52 h.", "r²SCAN+rVV10 single point, 37 runs (28 atoms, 64 k-points, spin-polarised): 21 to 80 min each on 32 vCPUs, summing to 27 h.", "r²SCAN+rVV10 single point, with its SCF unconverged, 81 runs (28 atoms, 64 k-points, spin-polarised): 16 to 78 min each on 16 vCPUs, summing to 54 h.", "phonopy, phonon spectrum and thermal properties from given force constants (14 atoms): 2 s on 4 vCPUs (Intel Xeon).", "Together these used 2542 vCPU-hours."]}}